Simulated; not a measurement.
{"formula": "MnGaRuO6", "space_group": "P4_2nm", "property": "magnetic moments under pressure", "method": {"name": "r²SCAN+U (U = 1.7 eV on Mn), from cells of slightly less and more volume with the shape and atoms relaxed, at 0 K", "program": "dft", "known_error": "In our tests of r²SCAN on three strongly magnetic metals, the net moment's fall with pressure was within 12% of the measured one in two of them, but three times too small in YFe₂, and in 29 crystals whose d ln m/d ln V was 1 or more, another meta-GGA found no magnetic order in half, and typically differed by a factor of two in the rest."}, "notes": ["The remaining notes are on the crystal's structure and ground state.", "r²SCAN+U can choose the wrong magnetic order, or give one to a crystal that really has none."], "caution": "The crystal's structure or ground state is in some doubt; see the notes after the results.", "values": {"log_moment_slope_with_log_volume": 0.57, "hydrostatic_bulk_modulus_GPa": 230}, "structure": {"cell": {"a": 4.499, "c": 8.863}, "sites": [["Mn", "2a", 0, 0, 0], ["Ga", "2a", 0, 0, 0.3307], ["Ru", "2a", 0, 0, 0.664], ["O", "4c", 0.1902, 0.1902, 0.8351], ["O", "4c", 0.1928, 0.1928, 0.1614], ["O", "4c", 0.2003, 0.2003, 0.5001]], "relaxed_in": "r²SCAN+U (U = 1.7 eV on Mn)", "starting_structure": "a calculated one from the Alexandria database"}, "ground_state": {"method": "r²SCAN+U", "program": "dft", "energy_above_hull_meV_per_atom": 9, "magnetic_order": "ferrimagnetic"}, "notes_on_the_results": {"notes": ["With 2% less and more volume (steps of 0.02 in ln V), and the shape and atoms relaxed, in the same magnetic order, the pressure changes by +4.84 and −4.37 GPa, which is a bulk modulus of 230 GPa. Each 1% of volume changes a by 0.39% and c by 0.22%.", "The integral of the spin density's size, which is 0.66 μB per atom, changes by −1.11% when squeezed and by +1.16% when stretched, so d ln m/d ln V is 0.57. The net moment changes by −0.001 and +0.003 μB per formula unit.", "The remaining notes are on the crystal's structure and ground state.", "The crystal comes out as a metal with its U, which suits insulators: a U favours moments, and an order of charges or orbitals that would open a gap can be missed.", "The ground state leaves out spin–orbit coupling, which is strong on Ru, and can change or remove the moments, and with them the order and any gap."]}, "run_times": {"this_property": ["r²SCAN+U relaxation in a fixed cell, 5 runs (18 atoms, 486 k-points, spin-polarised): from 28 s (1 step) to 57 s (4 steps) on 16 vCPUs (AMD EPYC), summing to 3.5 min."]}}